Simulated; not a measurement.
{"formula": "Ba6TeSe3S2", "space_group": "C2/m", "property": "Seebeck coefficient against doping and temperature", "of": {"carriers": "electrons"}, "method": {"name": "Boltzmann equation at a constant relaxation time, on r²SCAN's bands with spin–orbit coupling and without rVV10", "program": "The DFT code and BoltzTraP2 26.3.1", "known_error": "In our only tests with gaps over 1 eV in r²SCAN, on three oxides and TiCoSb, whose gaps reach 2.2 eV, it fell short of all 14 measured coefficients, typically by a third. Our checks add no k-points between the lines that a note describes, so a value can occasionally be off by several times what they show, above all where many bands cross near an edge, as in a supercell."}, "notes": ["Each mass is that of one parabolic band with as many electrons and the same conductivity or Seebeck coefficient.", "The values without an axis are for grains of all orientations side by side. In so low a symmetry the axes are the conductivity's principal ones, which are found anew at each doping and temperature.", "While one sign of carrier conducts, the coefficient depends on how the relaxation time changes with energy, and not on its length. The second set of values has scattering in proportion to the density of states, which in doped crystals missed measurements by more, nearly always falling short, and sometimes had the wrong sign.", "The highest power factor is sought among the dopings of 10¹⁷ to 10²¹ per cm³ that give the coefficient the carriers' own sign, and leave the Fermi level within 0.5 eV of the gap.", "Doping only moves the Fermi level in the static crystal's bands, which is crude at 10²¹ per cm³. Phonon drag and polarons are left out, and whether the crystal can be so doped or so heated isn't calculated.", "The remaining notes are on the crystal's structure and ground state.", "The gap in r²SCAN+rVV10 is typically 20 to 30% too narrow, by our tests.", "With spin–orbit coupling a gap in r²SCAN+rVV10 is usually too narrow, so it needn't be nearer the real one than the gap without."], "structure": {"cell": {"a": 20.36, "b": 4.671, "c": 9.36, "beta": 103.25}, "sites": [["Ba", "4i", 0.1692, 0, 0.5786], ["Ba", "4i", 0.1714, 0, 0.0923], ["Ba", "4i", 0.4971, 0, 0.7367], ["Te", "2a", 0, 0, 0], ["Se", "2c", 0, 0, 0.5], ["Se", "4i", 0.3349, 0, 0.169], ["S", "4i", 0.3315, 0, 0.6632]], "relaxed_in": "r²SCAN+rVV10", "starting_structure": "a calculated one from the Alexandria database"}, "values": {"net_doping_per_cm3": [1e+18, 1e+19, 1e+20, 1e+21], "seebeck_coefficient_microvolt_per_K": {"300 K": [-497, -302, -127, -30], "600 K": [-588, -390, -201, -61], "900 K": [-640, -442, -248, -88]}, "seebeck_coefficient_with_scattering_by_density_of_states_microvolt_per_K": {"300 K": [-446, -254, -93, -16], "600 K": [-540, -343, -159, -36], "900 K": [-592, -394, -204, -56]}, "seebeck_coefficient_by_axis_microvolt_per_K": {"best conducting": {"300 K": [null, -300, -126, -32], "600 K": [-587, -390, -201, -63], "900 K": [-641, -443, -250, -90]}, "second": {"300 K": [-495, -300, -126, -31], "600 K": [-587, -390, -201, -61], "900 K": [-640, -443, -249, -87]}, "third": {"300 K": [null, null, -129, -28], "600 K": [-589, -392, -201, -59], "900 K": [-638, -440, -246, -88]}}, "conductivity_over_relaxation_time_1e18_per_ohm_m_s": {"300 K": [null, null, 6.5, 57], "600 K": [0.065, 0.64, 6.4, 57], "900 K": [0.063, 0.63, 6.2, 57]}, "conductivity_over_relaxation_time_by_axis_1e18_per_ohm_m_s": {"best conducting": {"300 K": [null, 0.68, 6.6, 60], "600 K": [0.066, 0.66, 6.5, 60], "900 K": [0.064, 0.64, 6.3, 59]}, "second": {"300 K": [0.068, 0.67, 6.5, 60], "600 K": [0.065, 0.65, 6.4, 59], "900 K": [0.063, 0.63, 6.3, 58]}, "third": {"300 K": [null, null, 6.3, 51], "600 K": [0.063, 0.63, 6.2, 52], "900 K": [0.061, 0.61, 6.0, 53]}}, "undoped_seebeck_coefficient_microvolt_per_K": {"900 K": -505}, "undoped_seebeck_coefficient_with_scattering_by_density_of_states_microvolt_per_K": {"900 K": -462}, "undoped_seebeck_coefficient_by_axis_microvolt_per_K": {"best conducting": {"900 K": -260}, "second": {"900 K": -445}, "third": {"900 K": -968}}, "undoped_conductivity_over_relaxation_time_1e18_per_ohm_m_s": {"900 K": 4.5e-05}, "undoped_conductivity_over_relaxation_time_by_axis_1e18_per_ohm_m_s": {"best conducting": {"900 K": 5.3e-05}, "second": {"900 K": 4.7e-05}, "third": {"900 K": 3.4e-05}}, "undoped_carriers_of_each_sign_per_cm3": {"900 K": 500000000000000.0}, "fermi_level_above_the_conduction_band_bottom_eV": {"300 K": [-0.08, -0.02, 0.07, 0.34], "600 K": [-0.22, -0.1, 0.04, 0.33], "900 K": [-0.38, -0.2, -0.01, 0.32]}, "conductivity_mass_in_electron_masses": {"300 K": [null, null, 0.43, 0.49], "600 K": [0.44, 0.44, 0.44, 0.49], "900 K": [0.45, 0.45, 0.45, 0.5]}, "seebeck_mass_in_electron_masses": {"300 K": [1.0, 1.0, 1.0, 1.0], "600 K": [1.0, 1.0, 1.0, 1.0], "900 K": [1.0, 1.0, 1.0, 1.0]}, "highest_power_factor_over_relaxation_time_1e10_W_per_m_K2_s": {"300 K": null, "600 K": 28, "900 K": 49}, "doping_at_that_power_factor_per_cm3": {"300 K": null, "600 K": 2e+20, "900 K": 4e+20}, "seebeck_coefficient_at_that_power_factor_microvolt_per_K": {"300 K": null, "600 K": -140, "900 K": -143}, "gap_of_these_bands_eV": 1.95}, "ground_state": {"method": "r²SCAN+rVV10", "program": "dft", "energy_above_hull_meV_per_atom": 25, "magnetic_order": "none"}, "notes_on_the_results": {"notes": ["The bands have a gap of 1.95 eV, against a gap of 2.13 eV without spin–orbit coupling.", "Within 0.3 eV of their bottom, the conduction bands have minima at the zone-boundary point k = (1, 0, 0) (one valley) and at the zone-boundary point k = (0.5, 0.5, 0) (2 valleys, 0.01 eV higher). Here k is in the reciprocal axes of the conventional cell. Valleys with a barrier of under 15 meV between them count as one. Where two bands cross, the interpolation can make the crossing look like a valley.", "The sums count the calculated bands' states within 1.2 eV of the band edges, with BoltzTraP2's limit on the Fermi function's argument (fd._FD_XMAX) set to 60. For the second set, our script finds the mean squared velocity at each energy in bins of 0.005 meV, on up to eight randomly shifted k-meshes.", "BoltzTraP2 interpolated the bands from 1,409 k-points that symmetry leaves distinct, and misses further points near the edges by about 1 meV. The crystal's lattice planes lie up to 9.9 Å apart, so each k-point near a band edge was put on a line of 16 across the zone, at right angles to those planes. As a check, the sums were repeated with lines of half as many, and with a Fourier series that is smoother from one line to the next, each time with other random shifts. That changes the given tables of Seebeck coefficients and conductivities by 5% or less, with a coefficient's size taken as at least 86 μV/K and at most 500. Any that it changes by over 5%, or doesn't give, is null, as is an axis's coefficient wherever its conductivity is. So is any mass or power factor that rests on one, or itself changes by over 10%, or whose best doping isn't settled.", "The undoped values hang on the gap, and the coefficient above all on the assumption that electrons and holes have the same relaxation time. At 900 K they hold only for a perfect crystal, since a real one's defects can outnumber so few carriers. At 300 and 600 K so few carriers cross the gap that they aren't given."]}, "run_times": {"this_property": ["r²SCAN single point, 2 runs (12 atoms): 11 s (25 k-points) and 27 s (96 k-points) on 4 vCPUs (AMD EPYC).", "r²SCAN single point with band energies (12 atoms, 25 k-points, bands at 62 k-points): 11 s on 16 vCPUs (AMD EPYC).", "r²SCAN single point with band energies, 2 runs (12 atoms, 25 k-points): 14 s (bands at 10 k-points) and 22 s (bands at 33 k-points) on 4 vCPUs (AMD EPYC).", "r²SCAN+SOC single point with band energies, 4 runs (12 atoms, 25 k-points): from 14 s (bands at 8 k-points) to 3.1 min (bands at 260 k-points) on 16 vCPUs (AMD EPYC), summing to 5.7 min.", "r²SCAN+SOC single point with band energies, 4 runs (12 atoms, 25 k-points): from 2.0 min (bands at 249 k-points) to 15 min (bands at 250 k-points) on 16 vCPUs (Intel Xeon), summing to 28 min.", "BoltzTraP2, band interpolation and Boltzmann transport, 3 runs (12 atoms, 13 bands): from 27 s (724 irreducible k-points) to 41 s (1,409 irreducible k-points) on 4 vCPUs (AMD EPYC), summing to 96 s.", "BoltzTraP2, band interpolation and search for valleys (12 atoms, 13 bands, 418 irreducible k-points): 10 s on 4 vCPUs (AMD EPYC).", "Together these used 9.3 vCPU-hours."]}}